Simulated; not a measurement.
{"formula": "K2U3O8(TeO3)2", "space_group": "P-1", "property": "effective masses", "method": {"name": "r²SCAN without spin–orbit coupling or phonons, as the bare bands' conductivity masses, averaged over each edge's carriers at 300 K", "program": "The DFT code and BoltzTraP2 26.3.1"}, "notes": ["A carrier's mass is the harmonic mean over directions.", "The distance to the next band is the least at one k-point, among the states within 0.1 eV of the edge.", "A density-of-states mass gives the effective density of states at 300 K, and can lie under the conductivity mass where a band isn't parabolic.", "Values are capped at 50 mₑ. A heavier mass is only rough, and the interpolation's noise can make it far too light.", "In reality an actinide's 5f bands are much changed by spin–orbit coupling and by correlation, which are left out, so the figures for any edge that is made of them are only a rough guide.", "Coordinates of k are in the reciprocal axes of the conventional cell.", "The remaining notes are on the crystal's structure and ground state.", "Where empty 5f levels set the gap, that in r²SCAN can be far narrower than a hybrid functional's, and we haven't tested it against measurement.", "With spin–orbit coupling a gap in r²SCAN is usually too narrow, so it needn't be nearer the real one than the gap without."], "caution": "Some of these results are doubtful; see the notes after them.", "structure": {"cell": {"a": 6.918, "b": 7.005, "c": 7.995, "alpha": 101.92, "beta": 104.01, "gamma": 99.18}, "sites": [["K", "2i", 0.3973, 0.704, 0.8398], ["U", "1a", 0, 0, 0], ["U", "2i", 0.1673, 0.6015, 0.2377], ["Te", "2i", 0.3168, 0.1616, 0.4863], ["O", "2i", 0.0095, 0.681, 0.9758], ["O", "2i", 0.0513, 0.3971, 0.675], ["O", "2i", 0.1908, 0.9606, 0.2715], ["O", "2i", 0.2344, 0.0354, 0.933], ["O", "2i", 0.2637, 0.3575, 0.3646], ["O", "2i", 0.397, 0.6105, 0.1611], ["O", "2i", 0.4093, 0.8082, 0.5184]], "relaxed_in": "r²SCAN", "starting_structure": "a measured one from the Crystallography Open Database"}, "values": {"electron_mass_mₑ": 37, "electron_masses_by_direction_mₑ": {"along b": 14, "at 16° from [101]": "over 50", "at 9° from [10−1]": "over 50"}, "electron_density_of_states_mass_mₑ": 24, "effective_density_of_conduction_states_at_300_K_per_cm3": 2.9e+21, "conduction_bottom_at": "zone-boundary point k = (0.5, 0, −0.5)", "distance_to_the_next_conduction_band_eV": 0.0, "hole_mass_mₑ": 4.2, "hole_masses_by_direction_mₑ": {"at 14° from [1−10]": 3.2, "at 25° from [110]": 4.3, "at 2° from c": 5.8}, "hole_density_of_states_mass_mₑ": 3.7, "effective_density_of_valence_states_at_300_K_per_cm3": 1.8e+20, "valence_top_at": "Γ", "distance_to_the_next_valence_band_eV": 0.29}, "ground_state": {"method": "r²SCAN", "program": "dft", "energy_above_hull_meV_per_atom": 0, "magnetic_order": "none"}, "notes_on_the_results": {"notes": ["The conduction band comes within 0.02 eV of its bottom at Γ too.", "Electrons, whose edge lies at the zone-boundary point k = (0.5, 0, −0.5): 13.8 mₑ along b, 130 at 16° from [101] and 1400 at 9° from [10−1], with a harmonic mean of 37.2. Their band comes within 0.02 eV of that edge at Γ, where the gap counts as direct. Their density-of-states mass, with all bands and valleys, is 23.6 mₑ. At the edge's own wavevector, the next band lies 0.03 eV higher. Among the states within 0.1 eV of the edge, that vertical distance falls to zero.", "HSE06 puts the conduction bottom at zone-boundary point k = (0, 0.5, −0.5), so the electrons' masses may differ from these."], "on_the_method": {"known_error": "We have no test on bands as narrow as its electrons' and holes', whose masses depend strongly on the functional, and whose real carriers often hop as small polarons."}}, "run_times": {"this_property": ["r²SCAN single point with band energies, 4 runs (21 atoms, 36 k-points): from 23 s (bands at 91 k-points) to 48 s (bands at 320 k-points) on 16 vCPUs (AMD EPYC), summing to 2.6 min.", "BoltzTraP2, band interpolation and Boltzmann transport (21 atoms, 12 bands, 357 irreducible k-points): 7 s on 4 vCPUs (AMD EPYC).", "Together these used 43 vCPU-minutes."]}}